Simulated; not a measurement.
{"formula": "CaMnSi", "space_group": "P4/nmm", "property": "band gap", "method": {"name": "HSE06, without phonons or spin–orbit coupling", "program": "dft", "known_error": "In our tests on 44 magnetic insulators of 3d metals, HSE06 missed the measured gap, mostly an edge of absorption, by 0.7 eV on average, and was usually too wide."}, "notes": ["Whether the gap is direct is judged in the zone of the magnetic cell, which is twice as large as the crystal's primitive cell and folds its bands.", "HSE06 can hold up moments and open a false gap in a compound that is really a metal, as many with one d electron or a mixed valence are.", "The remaining notes are on the crystal's structure and ground state.", "r²SCAN can choose the wrong magnetic order, or give one to a crystal that really has none."], "caution": "The crystal's structure or ground state is in some doubt; see the notes after the results.", "values": {"band_gap_eV": 0.44, "gap_type": "indirect", "least_direct_gap_eV": 0.47}, "structure": {"origin_choice": 2, "cell": {"a": 4.198, "c": 7.062}, "sites": [["Ca", "2c", 0.25, 0.25, 0.3326], ["Mn", "2a", 0.75, 0.25, 0], ["Si", "2c", 0.25, 0.25, 0.7908]], "relaxed_in": "r²SCAN", "starting_structure": "a measured one from the Crystallography Open Database"}, "ground_state": {"method": "r²SCAN", "program": "dft", "energy_above_hull_meV_per_atom": 0, "band_gap_eV": 0.12, "magnetic_order": "antiferromagnetic"}, "notes_on_the_results": {"notes": ["The remaining notes are on the crystal's structure and ground state.", "Calculated moments can open a gap as narrow as this crystal's in one that is really a metal, as r²SCAN's do in TaSe₂, though a real gap may also be wider."]}, "run_times": {"this_property": ["HSE06 single point with band energies, 6 runs (12 atoms, 36 k-points, spin-polarised): from 1.9 min (bands at 4 k-points) to 5.2 min (bands at 6 k-points) on 16 vCPUs, summing to 16 min.", "HSE06 single point (12 atoms, 36 k-points, spin-polarised): 37 s on 16 vCPUs (AMD EPYC).", "Together these used 4.5 vCPU-hours."]}}